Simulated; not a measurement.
{"formula": "BaGeS3", "space_group": "P2_1/c", "property": "effective masses", "method": {"name": "r²SCAN+rVV10 without spin–orbit coupling or phonons, as the bare bands' conductivity masses, averaged over each edge's carriers at 300 K", "program": "The DFT code and BoltzTraP2 26.3.1", "known_error": "In our tests against HSE06 with spin–orbit coupling, r²SCAN's mean masses were 8% off for the electrons of 12 semiconductors and 13% off for the holes of nine, which were mostly too light."}, "notes": ["A carrier's mass is the harmonic mean over directions.", "The distance to the next band is the least at one k-point, among the states within 0.1 eV of the edge.", "Coordinates of k are in the reciprocal axes of the conventional cell.", "The remaining notes are on the crystal's structure and ground state.", "The gap in r²SCAN+rVV10 is typically 20 to 30% too narrow, by our tests."], "structure": {"cell": {"a": 15.248, "b": 5.764, "c": 13.397, "beta": 115.77}, "sites": [["Ba", "4e", 0.1365, 0.241, 0.106], ["Ba", "4e", 0.363, 0.7472, 0.4696], ["Ge", "4e", 0.0751, 0.6547, 0.3064], ["Ge", "4e", 0.4253, 0.1572, 0.7328], ["S", "4e", 0.0773, 0.2413, 0.8154], ["S", "4e", 0.1026, 0.7495, 0.4746], ["S", "4e", 0.1793, 0.7389, 0.2418], ["S", "4e", 0.3219, 0.2436, 0.5651], ["S", "4e", 0.3984, 0.2503, 0.8744], ["S", "4e", 0.4222, 0.7388, 0.2378]], "relaxed_in": "r²SCAN+rVV10", "starting_structure": "a calculated one from the Materials Project"}, "values": {"electron_mass_mₑ": 0.96, "electron_masses_by_direction_mₑ": {"at 3° from the normal to the bc plane": 0.47, "at 3° from c": 1.3, "along b": 4.1}, "electron_density_of_states_mass_mₑ": 3.2, "effective_density_of_conduction_states_at_300_K_per_cm3": 1.4e+20, "conduction_bottom_at": "near k = (0.17, 0.17, −0.37)", "distance_to_the_next_conduction_band_eV": 0.04, "hole_mass_mₑ": 1.5, "hole_masses_by_direction_mₑ": {"along b": 0.67, "at 5° from c": 2.5, "at 5° from the normal to the bc plane": 7.4}, "hole_density_of_states_mass_mₑ": 3.4, "effective_density_of_valence_states_at_300_K_per_cm3": 1.6e+20, "valence_top_at": "near k = (0, 0.48, 0)", "distance_to_the_next_valence_band_eV": 0.0}, "ground_state": {"method": "r²SCAN+rVV10", "program": "dft", "energy_above_hull_meV_per_atom": 0, "magnetic_order": "none"}, "run_times": {"this_property": ["r²SCAN+rVV10 single point with band energies, 7 runs (40 atoms, 12 k-points): from 12 s (bands at 2 k-points) to 3.2 min (bands at 320 k-points) on 16 vCPUs (AMD EPYC), summing to 12 min.", "BoltzTraP2, band interpolation and Boltzmann transport (40 atoms, 18 bands, 660 irreducible k-points): 13 s on 4 vCPUs (AMD EPYC).", "Together these used 3.3 vCPU-hours."]}}